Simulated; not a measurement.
{"formula": "BaHfGeO5", "space_group": "C2/c", "property": "band gap", "method": {"name": "HSE06, without phonons or spin–orbit coupling, but for the values that name the coupling", "program": "dft"}, "notes": ["The change that spin–orbit coupling makes to the gap is from HSE06 made self-consistent with it.", "Coordinates of k are in the reciprocal axes of the conventional cell."], "structure": {"cell": {"a": 7.142, "b": 9.547, "c": 7.619, "beta": 113.71}, "sites": [["Ba", "4e", 0, 0.3315, 0.25], ["Hf", "4a", 0, 0, 0], ["Ge", "4e", 0, 0.6875, 0.25], ["O", "4e", 0, 0.0649, 0.25], ["O", "8f", 0.0906, 0.206, 0.6108], ["O", "8f", 0.192, 0.425, 0.9054]], "relaxed_in": "r²SCAN", "starting_structure": "a calculated one from the Alexandria database"}, "values": {"band_gap_eV": 5.36, "gap_type": "indirect, but nearly direct", "valence_top_at": "zone-boundary point k = (0.5, 0.5, 0)", "conduction_bottom_at": "Γ", "least_direct_gap_eV": 5.37, "least_direct_gap_at": "Γ", "band_gap_with_spin_orbit_eV": 5.35, "least_direct_gap_with_spin_orbit_eV": 5.36}, "ground_state": {"method": "r²SCAN", "program": "dft", "energy_above_hull_meV_per_atom": 9, "band_gap_eV": 4.23, "band_gap_with_spin_orbit_eV": 4.22, "magnetic_order": "none"}, "notes_on_the_results": {"on_the_method": {"known_error": "In our tests on crystals other than halides to which it gave 4 to 6 eV, HSE06 missed 14 measured band gaps by 0.4 eV on average, nearly always too narrow, and 28 edges of absorption by as much, either way."}}, "run_times": {"this_property": ["HSE06 single point with band energies, 2 runs (16 atoms): 14 s (18 k-points, bands at 1 k-point) and 21 s (24 k-points, bands at 3 k-points) on 16 vCPUs (AMD EPYC).", "HSE06+SOC single point with band energies (16 atoms, 18 k-points, bands at 1 k-point): 2.2 min on 16 vCPUs (AMD EPYC).", "Together these used 44 vCPU-minutes."]}}